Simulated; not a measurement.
{"formula": "SrAg2Ta2O7", "space_group": "Immm", "property": "spin–orbit splittings at the band edges", "method": {"name": "r²SCAN with spin–orbit coupling", "program": "dft", "known_error": "In our tests on 11 semiconductors with no atom heavier than tellurium, r²SCAN's split-off energies were typically 5% under the measured ones (in Carrier and Wei, arXiv:cond-mat/0403409), while its gaps are usually too narrow, and its spin splittings have had only one test against measurement (Sakano et al., arXiv:1205.3005)."}, "notes": ["The bands, and so the gap, were made self-consistent with spin–orbit coupling, with no atom moved.", "The crystal has an inversion, which with time reversal keeps every level twofold, so no band's spins are split.", "Coordinates of k are in the reciprocal axes of the conventional cell.", "The remaining notes are on the crystal's structure and ground state.", "r²SCAN puts Cu's and Ag's filled d levels too high, so such a compound's gap is typically 0.8 to 1.5 eV too narrow, and can close."], "values": {"r²SCAN_gap_without_the_coupling_eV": 1.45, "r²SCAN_gap_with_the_coupling_eV": 1.42, "valence_top_at": "near k = (0.01, 0.28, 1)", "conduction_bottom_at": "Γ", "valence_spin_splitting_meV": 0, "valence_spin_splitting_coefficient_α_eV_Å": 0, "conduction_spin_splitting_meV": 0, "conduction_spin_splitting_coefficient_α_eV_Å": 0}, "structure": {"cell": {"a": 3.959, "b": 3.968, "c": 21.188}, "sites": [["Ag", "4i", 0, 0, 0.2464], ["Sr", "2b", 0, 0.5, 0.5], ["Ta", "4j", 0.5, 0, 0.4023], ["O", "2d", 0.5, 0, 0.5], ["O", "4i", 0, 0, 0.0884], ["O", "4i", 0, 0, 0.4119], ["O", "4j", 0.5, 0, 0.3127]], "relaxed_in": "r²SCAN", "starting_structure": "a calculated one from the Alexandria database"}, "ground_state": {"method": "r²SCAN", "program": "dft", "energy_above_hull_meV_per_atom": 56, "magnetic_order": "none"}, "notes_on_the_results": {"notes": ["Without the coupling, neither edge is a threefold level that lies clear of the other bands, so no split-off energy is given."]}, "run_times": {"this_property": ["r²SCAN+SOC single point with band energies (12 atoms, 64 k-points, with a search for the band edges over many further k-points): 16 s on 16 vCPUs (AMD EPYC)."]}}